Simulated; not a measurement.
{"formula": "MgAsS3", "space_group": "C2/m", "property": "spin–orbit splittings at the band edges", "method": {"name": "r²SCAN with spin–orbit coupling", "program": "dft", "known_error": "In our tests on 11 semiconductors with no atom heavier than tellurium, r²SCAN's split-off energies were typically 5% under the measured ones (in Carrier and Wei, arXiv:cond-mat/0403409), while its gaps are usually too narrow, and its spin splittings have had only one test against measurement (Sakano et al., arXiv:1205.3005)."}, "notes": ["The bands, and so the gap, were made self-consistent with spin–orbit coupling, with no atom moved.", "The crystal has an inversion, which with time reversal keeps every level twofold, so no band's spins are split.", "Coordinates of k are in the reciprocal axes of the conventional cell.", "The remaining notes are on the crystal's structure and ground state.", "The gap in r²SCAN+rVV10 is typically 20 to 30% too narrow, by our tests."], "structure": {"cell": {"a": 6.188, "b": 10.721, "c": 6.894, "beta": 107.61}, "sites": [["Mg", "4g", 0, 0.1672, 0], ["As", "4i", 0.4372, 0, 0.8184], ["S", "4i", 0.2453, 0, 0.2529], ["S", "8j", 0.2565, 0.3296, 0.2528]], "relaxed_in": "r²SCAN+rVV10", "starting_structure": "a calculated one from the Alexandria database"}, "values": {"r²SCAN_gap_without_the_coupling_eV": 2.44, "r²SCAN_gap_with_the_coupling_eV": 2.44, "valence_top_at": "near k = (0.33, 1, −0.33)", "conduction_bottom_at": "near k = (0.66, 0.01, −0.11)", "valence_spin_splitting_meV": 0, "valence_spin_splitting_coefficient_α_eV_Å": 0, "conduction_spin_splitting_meV": 0, "conduction_spin_splitting_coefficient_α_eV_Å": 0}, "ground_state": {"method": "r²SCAN+rVV10", "program": "dft", "energy_above_hull_meV_per_atom": 66, "magnetic_order": "none"}, "notes_on_the_results": {"notes": ["Without the coupling, neither edge is a threefold level that lies clear of the other bands, so no split-off energy is given."]}, "run_times": {"this_property": ["r²SCAN single point, 2 runs (10 atoms): 9 s (45 k-points) and 17 s (180 k-points) on 4 vCPUs (AMD EPYC).", "r²SCAN single point with band energies (10 atoms, 45 k-points, bands at 99 k-points): 7 s on 16 vCPUs (AMD EPYC).", "r²SCAN single point with band energies, 2 runs (10 atoms, 45 k-points): 10 s (bands at 11 k-points) and 16 s (bands at 59 k-points) on 4 vCPUs (AMD EPYC).", "r²SCAN+SOC single point with band energies (10 atoms, 45 k-points, with a search for the band edges over many further k-points): 10 s on 16 vCPUs (AMD EPYC).", "Together these used 8.0 vCPU-minutes."]}}